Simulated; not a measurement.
{"material": "amorphous Ti₆₄Ge₃₆ oxide", "family": "optical oxide films and glasses", "design": {"base": "Ge", "second": "Ti", "second_percent": 64, "third": null, "third_percent": 0, "fourth": null, "fourth_percent": 0}, "nominal_atomic_percent": {"Ge": 12.0, "O": 66.67, "Ti": 21.33}, "method": "One cell of this glass, which learned potentials quenched from the melt and DFT then relaxed. One cell's values scatter about the glass's. Springs kept the hot anions from pairing. So fast a quench leaves more disorder than a real glass has, and the composition may really crystallise or unmix. VASP then calculated the cells in r²SCAN+rVV10 at one k-point, without spin. A cell counts as relaxed if no force is over 0.15 eV/Å. A learned potential proposes how the ions follow a strain or a field, and directions in which it slides are pinned. That can leave one cell's modulus a fifth too high. The moduli are Voigt's averages, an upper bound. Neighbours are counted within 1.32 times the cation's usual distance to its three nearest anions, and their means are over the cations. The mean bond length averages each kind of bond's median. The formation energy is from the elements' crystals and molecules, whose runs had their own cutoff and k-meshes, with no correction. The electrons' responses are plain r²SCAN's. The spectrum is of independent electrons on a finer mesh, with the empty bands raised by HSE06's shift. Tauc's line is fitted where α is 30,000 to 200,000 per cm, and no gap is given where it ends well below the cells' lowest transitions. The index is at 633 nm, from ε∞ in a finite field, with that spectrum's dispersion.", "check_against_measurements": {"summary": "Against measurements on dense films and bulk glasses of oxides and oxynitrides, this method's mean error, and its root-mean-square error in a change, were: density 1% low and 5% (45 cases); Young's modulus 18% low and 21% (29 cases); index 1% high and 3% (34 cases); dielectric constant κ 3% low and 37% (76 cases); Tauc gap 13% low and 23% (31 cases, and 1 with no value). Over amorphous materials of all sorts, they were 1% high and 2% for 50 bond lengths, and 1% high and 13% for 53 coordination numbers. No formation energy or thermal conductivity was compared.", "properties": {"density": {"bar": "met", "least_change_taken_as_resolved": "12%"}, "Young's modulus": {"bar": "missed, with an error in a change of 21% (23% among films), against a bar of 11% and 64% for predicting no change", "least_change_taken_as_resolved": "26%"}, "refractive index": {"bar": "missed, with an error in a change of 4.1% among films, against a bar of 3.5% and 19% for predicting no change", "least_change_taken_as_resolved": "7%"}, "dielectric constant κ": {"bar": "missed, with an error in a change of 37% (45% among films), against a bar of 15% and 90% for predicting no change", "least_change_taken_as_resolved": "57%"}, "Tauc gap": {"bar": "missed, with an error in a change of 23%, against a bar of 9% and 39% for predicting no change", "least_change_taken_as_resolved": "26%"}, "mean bond length": {"bar": "missed, with an error in a change of 2.7% among films, against a bar of 2% and 22% for predicting no change", "least_change_taken_as_resolved": "4%"}, "mean coordination number": {"bar": "missed, with an error in a change of 13% (15% among films), against a bar of 10% and 69% for predicting no change", "least_change_taken_as_resolved": "17%"}}}, "atoms_in_the_cell": {"Ge": 12, "O": 66, "Ti": 21}, "density_g_per_cm3": 3.768, "youngs_modulus_gpa": 62.82, "mean_coordination": 4.697, "mean_bond_length_angstrom": 1.85, "formation_energy_ev_per_atom": -2.697, "bulk_modulus_gpa": 48.011, "shear_modulus_gpa": 24.502, "failures": [], "structure_from_the_learned_potential": {"cubic_cell_side_angstrom": 10.837, "positions_angstrom": {"Ge": [[8.241, 8.938, 5.472], [2.275, 5.918, 8.079], [1.988, 5.06, 3.204], [5.166, 6.253, 8.093], [8.491, 2.69, 6.659], [6.287, 1.804, 4.711], [4.81, 4.223, 3.982], [1.652, 8.484, 10.546], [5.638, 3.865, 10.138], [6.659, 8.576, 2.75], [1.095, 8.962, 7.516], [2.196, 0.525, 5.625]], "O": [[0.878, 9.947, 0.253], [4.107, 0.45, 2.175], [4.672, 2.732, 0.176], [2.3, 6.12, 9.802], [3.568, 10.584, 4.905], [1.522, 1.464, 9.032], [9.326, 10.111, 4.784], [8.169, 8.34, 10.277], [5.276, 7.376, 9.412], [1.01, 6.95, 7.375], [1.925, 9.174, 3.106], [6.95, 10.54, 8.977], [8.353, 6.356, 2.115], [10.458, 7.545, 3.94], [4.473, 10.241, 7.793], [1.841, 10.616, 7.19], [10.454, 5.317, 5.469], [7.616, 9.73, 1.863], [0.918, 8.757, 5.741], [5.739, 5.308, 0.281], [5.102, 8.914, 3.426], [8.406, 4.222, 7.517], [6.065, 7.328, 1.632], [0.205, 7.382, 10.52], [5.013, 4.526, 8.581], [1.357, 3.593, 3.963], [10.226, 10.267, 2.454], [6.026, 5.336, 3.442], [7.289, 3.296, 9.798], [6.64, 0.955, 0.142], [9.811, 4.409, 0.391], [2.056, 6.242, 4.517], [0.16, 4.479, 9.086], [9.555, 2.429, 9.297], [9.02, 0.028, 10.314], [6.857, 9.586, 6.262], [7.6, 3.731, 1.777], [4.577, 4.232, 5.703], [3.603, 4.643, 2.793], [8.991, 6.2, 8.767], [8.729, 1.342, 1.558], [10.376, 9.098, 8.327], [2.341, 4.268, 7.549], [5.273, 2.593, 3.549], [6.56, 6.487, 7.134], [7.076, 0.498, 3.886], [0.876, 0.383, 4.534], [3.551, 0.211, 10.366], [9.664, 2.127, 3.592], [10.161, 2.582, 6.192], [9.785, 4.514, 3.166], [7.691, 7.986, 4.051], [4.11, 1.987, 8.34], [0.158, 1.896, 0.727], [3.075, 8.071, 0.652], [5.466, 1.377, 6.167], [7.558, 2.921, 5.204], [5.461, 9.462, 0.289], [9.044, 7.691, 6.412], [1.198, 5.734, 1.821], [2.225, 8.877, 8.915], [7.996, 5.603, 5.042], [7.732, 1.446, 7.614], [3.682, 6.652, 7.302], [2.628, 2.148, 5.994], [1.784, 3.739, 0.06]], "Ti": [[8.785, 0.521, 3.212], [0.638, 2.649, 9.879], [3.698, 3.186, 6.986], [9.607, 7.809, 9.374], [9.108, 6.217, 3.73], [6.064, 10.815, 7.324], [10.367, 0.213, 0.749], [4.809, 0.95, 0.577], [8.233, 6.002, 6.753], [6.796, 5.422, 1.843], [7.257, 9.856, 10.766], [3.157, 0.468, 8.657], [7.905, 1.402, 9.538], [9.27, 3.165, 1.827], [10.54, 3.507, 4.628], [0.626, 6.838, 5.4], [4.838, 7.768, 0.242], [0.952, 5.266, 0.055], [0.372, 9.549, 3.932], [9.213, 4.331, 9.389], [3.627, 9.923, 3.245]]}}, "structure_relaxed_by_dft": {"cubic_cell_side_angstrom": 10.892, "positions_angstrom": {"Ge": [[8.256, 8.95, 5.504], [2.267, 5.986, 8.117], [2.072, 5.143, 3.23], [5.171, 6.252, 8.186], [8.59, 2.685, 6.682], [6.342, 1.785, 4.762], [4.902, 4.233, 4.026], [1.603, 8.587, 10.586], [5.604, 3.777, 10.15], [6.655, 8.531, 2.757], [1.067, 9.058, 7.535], [2.187, 0.576, 5.626]], "O": [[0.824, 10.043, 0.275], [4.088, 0.413, 2.16], [4.648, 2.634, 0.142], [2.267, 6.167, 9.846], [3.578, 10.701, 4.91], [1.475, 1.43, 9.149], [9.354, 10.13, 4.831], [8.173, 8.425, 10.232], [5.29, 7.327, 9.551], [1.021, 7.045, 7.402], [1.926, 9.226, 3.145], [6.929, 10.652, 9.031], [8.372, 6.421, 2.086], [10.486, 7.57, 3.976], [4.47, 10.308, 7.826], [1.831, 10.707, 7.194], [10.603, 5.326, 5.525], [7.626, 9.661, 1.84], [0.87, 8.821, 5.76], [5.845, 5.185, 0.256], [5.11, 8.96, 3.428], [8.512, 4.222, 7.557], [6.002, 7.295, 1.634], [0.168, 7.467, 10.546], [4.946, 4.518, 8.631], [1.412, 3.667, 3.945], [10.254, 10.328, 2.509], [6.201, 5.235, 3.438], [7.21, 3.183, 9.711], [6.694, 0.931, 0.18], [9.973, 4.475, 0.365], [2.078, 6.338, 4.539], [0.204, 4.492, 9.077], [9.595, 2.469, 9.414], [9.041, 0.037, 10.418], [6.868, 9.598, 6.299], [7.76, 3.74, 1.676], [4.623, 4.258, 5.744], [3.712, 4.763, 2.856], [9.054, 6.229, 8.802], [8.765, 1.322, 1.658], [10.405, 9.184, 8.361], [2.311, 4.353, 7.518], [5.298, 2.572, 3.612], [6.572, 6.445, 7.209], [7.148, 0.493, 3.914], [0.848, 0.38, 4.555], [3.561, 0.178, 10.379], [9.784, 2.192, 3.607], [10.265, 2.612, 6.189], [9.86, 4.568, 3.176], [7.697, 7.985, 4.083], [4.021, 2.013, 8.339], [0.083, 1.958, 0.791], [3.035, 8.183, 0.634], [5.547, 1.374, 6.244], [7.63, 2.909, 5.231], [5.475, 9.541, 0.295], [9.046, 7.728, 6.499], [1.294, 5.799, 1.823], [2.185, 9.003, 8.957], [8.14, 5.623, 5.101], [7.917, 1.374, 7.617], [3.704, 6.725, 7.391], [2.605, 2.208, 5.989], [1.793, 3.761, 0.049]], "Ti": [[8.891, 0.585, 3.335], [0.631, 2.655, 9.975], [3.662, 3.252, 7.007], [9.63, 7.879, 9.379], [9.143, 6.257, 3.7], [6.089, 10.837, 7.362], [10.37, 0.236, 0.802], [4.832, 0.854, 0.561], [8.263, 6.02, 6.826], [6.869, 5.386, 1.79], [7.313, 9.929, 10.867], [3.143, 0.459, 8.677], [7.924, 1.41, 9.554], [9.417, 3.153, 1.83], [10.658, 3.588, 4.66], [0.638, 6.878, 5.435], [4.806, 7.879, 0.268], [0.969, 5.308, 0.085], [0.37, 9.583, 3.964], [9.357, 4.381, 9.402], [3.632, 9.975, 3.275]]}}, "run_times": ["melt and quench on the learned potential PET-MAD-S 1.6 (with VASP's single points, to correct its pressure), 6 runs (99 to 102 atoms): 3,478 to 10,028 s each on 4 vCPUs (AMD EPYC, Intel Xeon).", "r²SCAN+rVV10 relaxation in VASP, 6 runs (99 to 102 atoms): 699 to 3,529 s each on 16 vCPUs (AMD EPYC).", "r²SCAN response to a field in VASP, 4 runs (99 to 102 atoms): 1,085 to 2,221 s each on 16 vCPUs (AMD EPYC).", "r²SCAN+rVV10 force constants in VASP, 4 runs (99 to 102 atoms): 646 to 1,833 s each on 16 vCPUs (AMD EPYC, Intel Xeon).", "r²SCAN+rVV10 elastic constants in VASP, 6 runs (99 to 102 atoms): 1,377 to 3,507 s each on 16 vCPUs (AMD EPYC, Intel Xeon).", "HSE06 levels in VASP, 4 runs (99 to 102 atoms): 189 to 385 s each on 16 vCPUs (AMD EPYC).", "r²SCAN optical spectrum in VASP, 4 runs (99 to 102 atoms): 520 to 898 s each on 16 vCPUs (AMD EPYC, Intel Xeon)."]}